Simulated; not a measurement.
{"formula": "KCeS2", "space_group": "R-3m", "property": "surface energy and band edges", "of": {"face": "(1 0 -1 1)", "termination": "half a plane of K, with S at 0.85 Å beneath it as cut"}, "method": {"name": "r²SCAN+rVV10 on a slab", "program": "dft", "known_error": "Magnets with a gap are untested, and on ten faces of other crystals ionisation energies were on average 0.8 eV too low in r²SCAN and 0.4 eV off in HSE06, and up to 1.7 and 1.1 too low."}, "notes": ["The slab was started in the crystal's magnetic order, and no other was tried at the face.", "Its f electrons can settle in other orbitals than the crystal's, which isn't checked directly. In our tests that moved a metal's surface energy by about 0.1 J/m², and made an oxide's far too high.", "The band edges are the crystal's own, and leave out the face's states in the gap.", "The moments are sizes, for each element's outermost atoms, however deep those lie. Each is within a sphere whose radius is about 0.4 of its atom's shortest bond, so a change in that bond at the face changes the value by that alone.", "The cut leaves half of one plane on each side, and a face that ends in a whole plane can have very different values.", "The cut breaks 9.7 K–S (3.22 Å) and 6.4 Ce–S (2.87 Å) bonds per nm², for the two new faces together.", "The slab's atoms weren't shaken in DFT, so any distortion that orders the orbitals at the face may have been missed. In our tests with a U on six faces whose ions have a choice of orbitals, shaking lowered two surface energies, by 12 and 23%.", "The slab is bare and stoichiometric. A learned potential (PET-OMat) chose its cut and starting positions, from which r²SCAN+rVV10 relaxed it, with its middle held. A reconstruction may have been missed.", "The remaining notes are on the crystal's structure and ground state.", "r²SCAN leaves the 4f electron of trivalent Ce at the Fermi level, which can make an insulator a metal. A partly filled 4f shell has several states in r²SCAN, and a calculation can end in one that is up to 0.1 eV per atom above the lowest.", "r²SCAN+rVV10 can choose the wrong magnetic order, or give one to a crystal that really has none."], "caution": "Some of these results are doubtful; see the notes after them.", "values": {"surface_energy_J_per_m2": 0.74, "ionisation_energy_eV": 2.84, "electron_affinity_eV": 2.04, "gap_at_face_eV": 0.62, "filled_surface_states_above_valence_top_eV": 0.18, "tensile_surface_stress_averaged_over_directions_N_per_m": 0.2, "outer_atoms_move_out_from_slab_middle_A": {"K": -0.05}, "moment_within_spheres_of_topmost_atoms_μB": {"Ce": 0.99}, "their_moment_within_spheres_in_the_crystal_μB": {"Ce": 0.99}}, "structure": {"cell": {"a": 4.219, "c": 21.747}, "sites": [["K", "3a", 0, 0, 0], ["Ce", "3b", 0, 0, 0.5], ["S", "6c", 0, 0, 0.2368]], "relaxed_in": "r²SCAN+rVV10", "starting_structure": "a calculated one from the Materials Project", "slab": {"atoms": 48, "thickness_A": 21.6, "surface_cell": {"a": 7.65, "b": 8.44, "gamma": 74.0}}}, "ground_state": {"method": "r²SCAN+rVV10", "program": "dft", "energy_above_hull_meV_per_atom": 0, "magnetic_order": "ferromagnetic", "kind_of_order_is_decided_in_this_method": false}, "notes_on_the_results": {"notes": ["Those differ slightly, which adds to the error of any difference between the runs, and can by itself fail a check.", "A calculation of the band edges in HSE06 failed.", "The remaining notes are on the crystal's structure and ground state.", "The magnetic order is undecided, since the lowest states are too close to rank with confidence.", "The gap depends on the order: in r²SCAN+rVV10 and on the same k-points, another state, with opposed spins and no net moment, has a gap that is 0.07 eV wider.", "Beside the open 4f shell of trivalent Ce, the gap in r²SCAN+rVV10 usually opens at the 4f levels, and one of this size was typically a third of HSE06's in our tests."]}, "run_times": {"this_property": ["The learned potential PET-OMat, first guess at the structure, which DFT may not use (4 atoms): 7 s on 4 vCPUs (AMD EPYC).", "The learned potential PET-OMat, screening and relaxations of candidate slabs, 3 runs (at most 96 atoms): from 22 s (1 face) to 1.8 min (13 faces) on 16 vCPUs, summing to 2.6 min.", "r²SCAN+rVV10 relaxation in a fixed cell, 4 runs (spin-polarised, cell with vacuum): from 4.6 min (16 atoms, 45 k-points, 4 steps) to 9.0 min (28 atoms, 18 k-points, 4 steps) on 16 vCPUs, summing to 30 min.", "r²SCAN+rVV10 single point, 4 runs (spin-polarised, cell with vacuum): from 3.0 min (20 atoms, 8 k-points) to 11 min (20 atoms, 28 k-points) on 16 vCPUs (AMD EPYC), summing to 27 min.", "r²SCAN+rVV10 single point (4 atoms, 336 k-points, spin-polarised): 28 s on 4 vCPUs (AMD EPYC).", "r²SCAN+rVV10 single point, 5 runs (spin-polarised): from 16 s (8 atoms, 160 k-points) to 1.7 min (48 atoms, 16 k-points, cell with vacuum) on 16 vCPUs (AMD EPYC), summing to 4.2 min.", "r²SCAN+rVV10 single point with band energies (28 atoms, 28 k-points, bands at 26 k-points, spin-polarised, cell with vacuum): 6.2 min on 16 vCPUs (AMD EPYC).", "r²SCAN+rVV10 single point with band energies, 2 runs (4 atoms, bands at 1 k-point, spin-polarised): 18 s (64 k-points) and 22 s (196 k-points) on 4 vCPUs (AMD EPYC).", "HSE06 single point with band energies (4 atoms, 64 k-points, bands at 1 k-point, spin-polarised): 27 s on 16 vCPUs (AMD EPYC).", "HSE06 single point, with its SCF unconverged, 4 runs (spin-polarised, cell with vacuum): from 2.2 min (20 atoms, 8 k-points) to 8.7 min (32 atoms, 6 k-points) on 16 vCPUs (AMD EPYC), summing to 21 min.", "r²SCAN+rVV10 relaxation in a fixed cell, 2 runs (9 k-points, spin-polarised, cell with vacuum, 4 steps): 69 s (32 atoms) and 95 s (48 atoms) on 16 vCPUs (AMD EPYC).", "r²SCAN+rVV10 single point with band energies (48 atoms, 16 k-points, bands at 20 k-points, spin-polarised, cell with vacuum): 2.2 min on 16 vCPUs (AMD EPYC).", "Together these used 26 vCPU-hours.", "These runs were for 3 cuts of its faces together."]}}